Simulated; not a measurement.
{"formula": "Ra2AcSbO6", "space_group": "R-3", "property": "electric field gradients and quadrupole couplings", "method": {"name": "r²SCAN", "program": "dft", "known_error": "In our tests on 74 crystals, 83 quadrupole couplings of various elements lay typically 10% from the measured ones, and within 25% four times in five, though small ones can be far off."}, "notes": ["The gradients are for atoms at rest. Vzz is the tensor's principal value of largest size. A coupling is the size of eQVzz/h, for the isotope's tabulated quadrupole moment Q (Stone, IAEA, INDC(NDS)-0833, 2021).", "Spin–orbit coupling is left out, which can move the gradients at and beside Sb. In our tests it moved some heavy elements' by next to nothing, and Bi's in Bi₂Se₃ by over half.", "We haven't compared a gradient at Ra and Ac with measurement, so the known error doesn't cover it.", "The remaining notes are on the crystal's structure and ground state.", "Nearly all the compounds of Ra from which the hull is built are copies of like elements' compounds, so a missing competing phase is likelier than usual.", "The gap in r²SCAN is typically 20 to 30% too narrow, by our tests.", "With spin–orbit coupling a gap in r²SCAN is usually too narrow, so it needn't be nearer the real one than the gap without."], "structure": {"cell": {"a": 6.276, "c": 15.237}, "sites": [["Ra", "6c", 0, 0, 0.2512], ["Ac", "3a", 0, 0, 0], ["Sb", "3b", 0, 0, 0.5], ["O", "18f", 0.0347, 0.4816, 0.2425]], "relaxed_in": "r²SCAN", "starting_structure": "a guess, made by putting other elements into another crystal's structure, with its cell estimated from like compounds, by learned potentials and a fit to DFT's volumes"}, "values": {"sites": {"Ra": {"Vzz_1e21_V_per_m2": 3.89, "asymmetry": 0.0}, "Ac": {"Vzz_1e21_V_per_m2": 5.45, "asymmetry": 0.0}, "Sb": {"Vzz_1e21_V_per_m2": 0.046, "asymmetry": 0.0, "Vzz_axis": "along c", "isotope": "121Sb", "quadrupole_coupling_size_MHz": 0.602, "highest_NQR_line_MHz": 0.181}, "O": {"Vzz_1e21_V_per_m2": 6.08, "asymmetry": 0.09, "isotope": "17O", "quadrupole_coupling_size_MHz": 3.77, "highest_NQR_line_MHz": 1.13}}}, "ground_state": {"method": "r²SCAN", "program": "dft", "energy_above_hull_meV_per_atom": 0, "magnetic_order": "none"}, "notes_on_the_results": {"notes": ["By Löwdin's projections, Sb's p orbital along the axis of Vzz holds 0.60 electrons, and the two across it 0.60 each on average. These counts move charge from anions to cations, so they compare only between sites with like neighbours, and to about 0.03 electron. In our tests an imbalance of under 0.2 electron followed the gradient poorly."]}, "run_times": {"this_property": ["r²SCAN single point with electric field gradients (10 atoms, 6×6×6 k-mesh): 27 s on 4 vCPUs (Intel Xeon).", "r²SCAN single point (10 atoms, 6×6×6 k-mesh): 32 s on 4 vCPUs (Intel Xeon).", "Together these used 3.9 vCPU-minutes."]}}